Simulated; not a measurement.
{"material": "amorphous Ge₂₂Sb₁₈Se₆₀", "family": "infrared chalcogenide glasses", "design": {"base": "Se", "second": "Sb", "second_percent": 18, "third": "Ge", "third_percent": 22, "fourth": null, "fourth_percent": 0}, "nominal_atomic_percent": {"Ge": 22.0, "Sb": 18.0, "Se": 60.0}, "method": "One cell of this glass, which learned potentials quenched from the melt and DFT then relaxed. One cell's values scatter about the glass's. The melts were cooled under a load, which was chosen to bring six trial glasses near their measured densities. So fast a quench leaves more disorder than a real glass has, and the composition may really crystallise or unmix. VASP then calculated the cells in r²SCAN+rVV10 at one k-point, without spin. A cell counts as relaxed if no force is over 0.15 eV/Å. A learned potential proposes how the ions follow a strain or a field, and directions in which it slides are pinned. That can leave one cell's modulus a fifth too high. The moduli are Voigt's averages, an upper bound. Neighbours are counted within 0.4 Å of the sum of their covalent radii but not across four-membered rings, and their means are over the atoms. The mean bond length averages each kind of bond's median. The formation energy is from the elements' crystals and molecules, whose runs had their own cutoff and k-meshes, with no correction. The electrons' responses are plain r²SCAN's. The spectrum is of independent electrons on a finer mesh, with the empty bands raised by HSE06's shift. Tauc's line is fitted where α is 100,000 to 400,000 per cm. The index is at 1550 nm, from that spectrum alone. The index leaves out the defects' absorption, below the Tauc gap or under 0.25 eV in r²SCAN. A nearly gapless cell's index can be a fifth from the others'.", "check_against_measurements": {"summary": "Against measurements on chalcogenide films and glasses, this method's mean error, and its root-mean-square error in a change, were: density 3% low and 4% (32 cases, and 1 with no value); Young's modulus 14% low and 20% (32 cases); index 7% high and 11% (18 cases); dielectric constant κ 4% high and 24% (8 cases, and 2 with no value); Tauc gap 22% low and 29% (27 cases). Over amorphous materials of all sorts, they were 1% high and 2% for 50 bond lengths, and 1% high and 13% for 53 coordination numbers. Between like materials the Tauc gap did no better than predicting no change. There were too few cases to judge dielectric constant κ. No formation energy or thermal conductivity was compared.", "properties": {"density": {"bar": "met", "least_change_taken_as_resolved": "10%"}, "Young's modulus": {"bar": "missed, with an error in a change of 20%, against a bar of 13% and 44% for predicting no change", "least_change_taken_as_resolved": "22%"}, "refractive index": {"bar": "missed, with an error in a change of 11%, against a bar of 3.5% and 22% for predicting no change", "least_change_taken_as_resolved": "13%"}, "mean bond length": {"bar": "missed, with an error in a change of 2.7% among films, against a bar of 2% and 22% for predicting no change", "least_change_taken_as_resolved": "4%"}, "mean coordination number": {"bar": "missed, with an error in a change of 13% (15% among films), against a bar of 10% and 69% for predicting no change", "least_change_taken_as_resolved": "17%"}}, "failed": {"Tauc gap, between like materials": "an error in a change of 29%, against a bar of 9% and 24% for predicting no change"}}, "atoms_in_the_cell": {"Ge": 22, "Sb": 18, "Se": 60}, "density_g_per_cm3": 4.707, "youngs_modulus_gpa": 18.181, "mean_coordination": 2.66, "mean_bond_length_angstrom": 2.502, "formation_energy_ev_per_atom": -0.177, "refractive_index": 2.998, "bulk_modulus_gpa": 15.716, "shear_modulus_gpa": 6.954, "hse06_gap_between_levels_at_gamma_ev": 1.146, "failures": ["It gave no response to a field. Its ε∞ was very uneven or far too large, as a level in the gap can make it, and is left out."], "structure_from_the_learned_potential": {"cubic_cell_side_angstrom": 14.343, "positions_angstrom": {"Ge": [[2.174, 6.195, 4.599], [4.39, 3.113, 3.628], [8.654, 11.308, 2.61], [7.595, 6.308, 8.721], [13.997, 6.657, 5.226], [6.171, 9.53, 14.215], [8.474, 7.545, 12.57], [13.59, 0.417, 8.005], [0.484, 7.249, 8.508], [3.032, 3.932, 12.737], [5.201, 7.666, 6.841], [1.496, 8.038, 1.744], [13.92, 13.863, 4.148], [12.18, 4.965, 8.628], [6.966, 10.569, 5.795], [13.218, 6.367, 2.031], [4.241, 1.124, 10.811], [5.797, 9.185, 10.722], [9.752, 0.327, 3.038], [7.645, 2.951, 2.217], [6.316, 5.08, 0.185], [10.958, 12.386, 14.311]], "Sb": [[3.731, 11.864, 12.19], [2.513, 0.332, 7.947], [7.092, 3.719, 6.035], [1.145, 12.695, 11.066], [1.705, 4.614, 10.482], [9.827, 5.165, 10.661], [1.89, 1.478, 1.694], [11.081, 14.097, 11.013], [8.914, 13.049, 6.802], [13.747, 10.178, 13.725], [12.881, 2.732, 12.434], [13.252, 10.102, 7.28], [9.412, 2.393, 8.805], [2.09, 11.98, 3.005], [6.539, 12.512, 1.317], [10.256, 4.846, 0.376], [10.311, 7.815, 7.363], [11.437, 2.081, 4.171]], "Se": [[0.586, 6.326, 0.381], [13.366, 4.722, 3.68], [1.617, 2.11, 13.453], [4.717, 9.867, 6.188], [4.814, 14.168, 12.656], [0.319, 10.212, 11.32], [1.186, 8.829, 6.883], [10.093, 12.55, 4.144], [1.829, 7.234, 10.431], [7.186, 11.481, 13.371], [7.401, 7.029, 6.231], [4.972, 2.242, 5.77], [1.812, 10.071, 0.55], [4.772, 8.332, 12.697], [6.591, 12.905, 5.587], [2.188, 3.932, 3.684], [10.788, 6.99, 12.291], [7.388, 5.569, 11.849], [4.444, 1.41, 2.002], [7.915, 8.023, 0.49], [9.691, 4.002, 2.886], [13.938, 8.405, 3.147], [3.823, 5.151, 0.198], [8.049, 9.434, 3.986], [6.131, 4.688, 3.006], [4.989, 3.25, 11.469], [9.675, 14.304, 0.631], [11.072, 7.082, 1.479], [7.189, 2.714, 14.306], [12.308, 12.938, 9.079], [10.257, 3.018, 12.057], [10.697, 5.373, 6.634], [12.123, 2.363, 8.793], [12.342, 14.226, 5.892], [13.895, 11.576, 3.62], [8.39, 10.583, 7.686], [13.079, 0.902, 2.422], [5.273, 7.268, 9.283], [10.288, 11.884, 12.068], [0.148, 5.072, 7.585], [8.173, 9.253, 10.945], [13.694, 5.01, 11.54], [3.39, 7.639, 3.078], [5.089, 10.354, 1.794], [8.747, 0.063, 9.782], [6.611, 4.019, 8.545], [1.867, 14.24, 4.564], [1.892, 1.319, 10.294], [12.552, 3.629, 0.519], [1.751, 12.264, 8.562], [13.314, 12.727, 14.259], [11.582, 9.169, 5.518], [3.7, 5.888, 6.476], [12.588, 8.148, 9.049], [4.9, 11.176, 9.918], [2.104, 13.343, 0.812], [8.939, 1.746, 6.334], [10.441, 10.462, 1.235], [5.06, 0.3, 8.778], [7.45, 0.917, 3.42]]}}, "structure_relaxed_by_dft": {"cubic_cell_side_angstrom": 14.436, "positions_angstrom": {"Ge": [[2.158, 6.213, 4.654], [4.452, 3.13, 3.705], [8.654, 11.402, 2.666], [7.682, 6.35, 8.855], [14.103, 6.616, 5.254], [6.185, 9.651, 14.269], [8.406, 7.518, 12.613], [13.652, 0.385, 8.069], [0.734, 7.261, 8.471], [3.191, 4.047, 12.86], [5.271, 7.587, 6.826], [1.492, 8.11, 1.828], [13.909, 13.976, 4.156], [12.469, 5.073, 8.611], [7.009, 10.642, 5.922], [13.286, 6.381, 2.044], [4.163, 1.113, 10.889], [5.729, 9.183, 10.774], [9.758, 0.329, 3.078], [7.662, 2.955, 2.206], [6.652, 5.128, 0.021], [10.973, 12.453, 0.01]], "Sb": [[3.663, 11.885, 12.236], [2.418, 0.314, 8.043], [7.204, 3.697, 6.057], [1.043, 12.753, 11.172], [1.877, 4.704, 10.581], [10.209, 5.395, 10.432], [1.891, 1.552, 1.651], [11.194, 14.207, 11.086], [9.043, 13.106, 6.885], [13.787, 10.238, 13.891], [13.021, 2.874, 12.38], [13.237, 9.959, 7.335], [9.577, 2.494, 8.842], [2.044, 12.151, 3.045], [6.563, 12.638, 1.359], [10.314, 4.881, 0.26], [10.217, 7.672, 7.336], [11.435, 2.145, 4.154]], "Se": [[0.615, 6.389, 0.43], [13.453, 4.7, 3.658], [1.689, 2.288, 13.541], [4.812, 9.912, 6.361], [4.7, 14.203, 12.719], [0.182, 10.273, 11.475], [1.175, 8.891, 6.804], [10.154, 12.643, 4.154], [2.052, 7.316, 10.432], [7.209, 11.63, 13.484], [7.724, 7.126, 6.333], [5.031, 2.284, 5.86], [1.775, 10.163, 0.621], [4.711, 8.473, 12.802], [6.695, 12.999, 5.722], [2.248, 3.94, 3.738], [10.767, 7.14, 12.324], [7.293, 5.541, 12.002], [4.424, 1.42, 2.056], [7.861, 8.063, 0.453], [9.748, 4.011, 2.805], [13.997, 8.41, 3.216], [4.116, 5.234, 0.185], [8.045, 9.539, 4.047], [6.178, 4.676, 3.075], [5.029, 3.217, 11.49], [9.646, 14.35, 0.672], [11.144, 7.087, 1.449], [7.325, 2.674, 14.361], [12.401, 12.967, 9.191], [10.426, 3.256, 11.947], [10.91, 5.266, 6.692], [12.293, 2.342, 8.927], [12.372, 14.426, 5.925], [13.953, 11.677, 3.65], [8.511, 10.685, 7.782], [13.046, 0.877, 2.397], [5.318, 7.236, 9.337], [10.332, 12.024, 12.173], [0.484, 5.056, 7.58], [8.092, 9.31, 11.07], [13.91, 5.153, 11.549], [3.398, 7.692, 3.164], [5.118, 10.452, 1.775], [8.899, 0.14, 9.821], [6.77, 4.026, 8.584], [1.759, 14.359, 4.592], [1.8, 1.298, 10.378], [12.618, 3.674, 0.415], [1.622, 12.317, 8.65], [13.341, 12.774, 0.009], [11.552, 9.064, 5.566], [3.333, 6.074, 6.769], [12.922, 7.961, 9.097], [4.823, 11.193, 9.976], [2.042, 13.477, 0.812], [9.066, 1.743, 6.378], [10.391, 10.516, 1.247], [4.956, 0.252, 8.859], [7.478, 0.95, 3.489]]}}, "run_times": ["melt and quench on a learned NEP in LAMMPS, and an anneal on PET-MAD-S 1.6, 6 runs (100 atoms): 854 to 956 s each on 4 vCPUs (AMD EPYC).", "r²SCAN+rVV10 relaxation in VASP, 6 runs (100 atoms): 924 to 1,416 s each on 16 vCPUs (AMD EPYC, Intel Xeon).", "r²SCAN response to a field in VASP, 4 runs (100 atoms): 1,661 to 2,506 s each on 16 vCPUs (AMD EPYC, Intel Xeon).", "r²SCAN+rVV10 force constants in VASP, 4 runs (100 atoms): 514 to 624 s each on 16 vCPUs (AMD EPYC, Intel Xeon).", "r²SCAN+rVV10 elastic constants in VASP, 5 runs (100 atoms): 620 to 1,216 s each on 16 vCPUs (AMD EPYC, Intel Xeon).", "HSE06 levels in VASP, 4 runs (100 atoms): 146 to 219 s each on 16 vCPUs (AMD EPYC, Intel Xeon).", "r²SCAN optical spectrum in VASP, 4 runs (100 atoms): 461 to 686 s each on 16 vCPUs (AMD EPYC, Intel Xeon).", "r²SCAN+rVV10 elastic constants in VASP, with no result: 977 s on 16 vCPUs (Intel Xeon)."]}